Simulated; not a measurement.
{"formula": "Rb2Cd(CO3)2", "space_group": "R-3m", "property": "phonon spectrum", "method": {"name": "harmonic phonons by finite displacements in r²SCAN", "program": "The DFT code for the forces and phonopy 4.13 for the interpolation, with our own scripts for the force constants and sums", "known_error": "In our tests of r²SCAN on insulators without moments, the highest optical frequency at Γ, without any longitudinal shift, was typically 1.3% from the measured one (91 crystals) and the entropy at 298 K 1.2% (62), with nine in ten within about 6 and 4%, but one soft polar mode was 30% too low."}, "notes": ["The force constants are from frozen waves at 4 distinct wavevectors, on a superlattice that is at least 10 Å across.", "The LO–TO splitting is from Born charges and ε∞ found by perturbation theory with r²SCAN.", "The optical frequencies at Γ are without the shift of the longitudinal modes.", "The sums over the modes are given whether or not the crystal survives to each temperature, and leave out anharmonicity and thermal expansion.", "An instability between the calculated wavevectors could be missed, as could a weak one to a uniform strain.", "The Debye temperature is that of a Debye spectrum with the same mean frequency, and can lie far from the usual one, which rests on the sound waves.", "The dispersion's lines are in the reciprocal axes of the conventional cell, and run from Γ up to the wave that doubles the primitive cell. A point with * is interpolated, which is least sure for the lowest branches, and can make a real mode imaginary. At ζ = 0 the longitudinal modes have their shift for that direction.", "Wavevectors q are in the reciprocal axes of the conventional cell.", "The remaining notes are on the crystal's structure and ground state.", "The gap in r²SCAN is typically 20 to 30% too narrow, by our tests."], "structure": {"cell": {"a": 5.425, "c": 18.507}, "sites": [["Rb", "6c", 0, 0, 0.2093], ["Cd", "3a", 0, 0, 0], ["C", "6c", 0, 0, 0.4059], ["O", "18h", 0.1374, 0.8626, 0.5924]], "relaxed_in": "r²SCAN", "starting_structure": "a calculated one, made by putting other elements into a structure from the Materials Project or the Crystallography Open Database and relaxing it with the learned potential PET-OMat"}, "values": {"has_imaginary_modes": false, "highest_frequency_cm-1": 1528, "optical_frequencies_at_gamma_cm-1": [66, 66, 81, 99, 102, 102, 147, 147, 148, 158, 158, 166, 195, 208, 208, 233, 246, 246, 667, 667, 668, 668, 849, 862, 1087, 1091, 1363, 1363, 1400, 1400], "highest_longitudinal_frequency_at_gamma_cm-1": 1528, "frequencies_at_zone_boundary_cm-1": {"q = (0, 0, 3/2)": [32, 32, 48, 48, 73, 84, 89, 110, 110, 145, 145, 149, 158, 158, 165, 220, 220, 236, 236, 237, 254, 666, 666, 668, 668, 856, 860, 1088, 1091, 1373, 1373, 1388, 1388], "q = (1/2, 0, 1/2)": [40, 58, 66, 69, 90, 92, 107, 114, 138, 144, 145, 152, 157, 164, 182, 201, 203, 204, 250, 254, 286, 667, 672, 677, 681, 850, 859, 1082, 1086, 1362, 1382, 1388, 1517], "q = (0, 1/2, 1)": [61, 66, 70, 70, 83, 93, 105, 125, 126, 135, 158, 162, 166, 175, 180, 187, 191, 192, 251, 262, 282, 666, 674, 677, 680, 852, 858, 1083, 1084, 1352, 1398, 1416, 1476]}, "dispersion_cm-1": {"(ζ, 0, 0)": {"ζ = 0": [0, 0, 0, 66, 66, 81, 99, 102, 105, 147, 147, 148, 158, 166, 194, 195, 208, 208, 233, 246, 294, 667, 667, 668, 668, 849, 862, 1087, 1091, 1363, 1363, 1400, 1528], "ζ = 3/4*": [43, 45, 67, 68, 76, 95, 105, 109, 117, 136, 149, 150, 164, 171, 175, 192, 211, 223, 237, 247, 281, 666, 668, 672, 676, 852, 859, 1084, 1086, 1366, 1380, 1390, 1473], "ζ = 3/2": [61, 66, 70, 70, 83, 93, 105, 125, 126, 135, 158, 162, 166, 175, 180, 187, 191, 192, 251, 262, 282, 666, 674, 677, 680, 852, 858, 1083, 1084, 1352, 1398, 1416, 1476]}, "(ζ, ζ, 0)": {"ζ = 0": [0, 0, 0, 66, 66, 81, 99, 102, 105, 147, 147, 148, 158, 166, 194, 195, 208, 208, 233, 246, 294, 667, 667, 668, 668, 849, 862, 1087, 1091, 1363, 1363, 1400, 1528], "ζ = 1/3*": [52, 60, 69, 77, 97, 102, 109, 116, 135, 146, 153, 154, 163, 169, 178, 179, 185, 238, 246, 246, 283, 670, 675, 675, 678, 851, 859, 1082, 1083, 1371, 1394, 1400, 1484], "ζ = 1/2": [61, 66, 70, 70, 83, 93, 105, 125, 126, 135, 158, 162, 166, 175, 180, 187, 191, 192, 251, 262, 282, 666, 674, 677, 680, 852, 858, 1083, 1084, 1352, 1398, 1416, 1476]}, "(0, 0, ζ)": {"ζ = 0": [0, 0, 0, 66, 66, 81, 102, 102, 120, 147, 147, 148, 158, 158, 166, 208, 208, 233, 246, 246, 257, 667, 667, 668, 668, 855, 862, 1087, 1091, 1363, 1363, 1400, 1400], "ζ = 3/4*": [16, 16, 42, 60, 60, 81, 106, 106, 111, 146, 146, 149, 158, 158, 165, 213, 213, 235, 242, 242, 256, 667, 667, 668, 668, 855, 861, 1088, 1091, 1367, 1367, 1395, 1395], "ζ = 3/2": [32, 32, 48, 48, 73, 84, 89, 110, 110, 145, 145, 149, 158, 158, 165, 220, 220, 236, 236, 237, 254, 666, 666, 668, 668, 856, 860, 1088, 1091, 1373, 1373, 1388, 1388]}}, "density_of_states": {"bin_width_cm-1": 100, "percent_of_modes": [18, 31, 14, 0, 0, 0, 12, 0, 6, 0, 6, 0, 0, 8, 4, 1]}, "mean_frequency_cm-1": 463, "mean_frequency_by_element_cm-1": {"Rb": 97, "Cd": 121, "C": 981, "O": 470}, "debye_temperature_of_the_mean_frequency_K": 889, "widest_gap_cm-1": 370, "branch_groups": [{"branches": 21, "range_cm-1": [0, 294], "kinetic_energy_percent": {"O": 52, "Rb": 29, "Cd": 14}}, {"branches": 4, "range_cm-1": [664, 681], "kinetic_energy_percent": {"O": 91}}, {"branches": 2, "range_cm-1": [849, 862], "kinetic_energy_percent": {"C": 79, "O": 21}}, {"branches": 2, "range_cm-1": [1082, 1091], "kinetic_energy_percent": {"O": 100}}, {"branches": 4, "range_cm-1": [1352, 1528], "kinetic_energy_percent": {"C": 73, "O": 27}}], "zero_point_energy_meV_per_atom": 86.2, "vibrational_free_energy_meV_per_atom": {"50 K": 86, "100 K": 83, "200 K": 68, "298 K": 47, "600 K": -52, "1000 K": -235}, "vibrational_entropy_J_per_K_mol_atoms": {"50 K": 3.1, "100 K": 8.9, "200 K": 17.9, "298 K": 24.4, "600 K": 37.9, "1000 K": 49.4}, "isochoric_heat_capacity_J_per_K_mol_atoms": {"50 K": 5.6, "100 K": 11.0, "200 K": 15.0, "298 K": 17.3, "600 K": 21.3, "1000 K": 23.3}, "isochoric_specific_heat_at_298_K_J_per_g_K": 0.471, "mean_on_site_force_constant_N_per_m": {"Rb": 57, "Cd": 128, "C": 842, "O": 359}, "rms_displacement_along_one_axis_at_298_K_Å": {"Rb": 0.136, "Cd": 0.113, "C": 0.113, "O": 0.142}, "rms_displacement_along_one_axis_at_0_K_Å": {"Rb": 0.05, "Cd": 0.041, "C": 0.055, "O": 0.069}, "rms_displacement_by_axis_at_298_K_Å": {"Rb": {"c": 0.169, "perpendicular to c": 0.116}, "Cd": {"c": 0.135, "perpendicular to c": 0.099}, "C": {"c": 0.126, "perpendicular to c": 0.105}, "O": {"c": 0.176, "perpendicular to c": 0.121}}}, "ground_state": {"method": "r²SCAN", "program": "dft", "energy_above_hull_meV_per_atom": 9, "magnetic_order": "none"}, "notes_on_the_results": {"notes": ["The zone's boundary is listed only where a wave doubles the cell. The softest mode there has 57% of its kinetic energy on Rb and 36% on O, and moves the atoms mostly perpendicular to c."]}, "run_times": {"this_property": ["r²SCAN single point, 13 runs (11 atoms, 128 k-points): 8 to 33 s each on 4 vCPUs (Intel Xeon), summing to 5.3 min.", "r²SCAN single point, 27 runs (22 atoms, 64 k-points): 9 to 26 s each on 16 vCPUs, summing to 7.2 min.", "r²SCAN DFPT permittivity and Born charges with their ground state (11 atoms, 108 k-points, further k-points of its own for the field's response): 10 s on 16 vCPUs (AMD EPYC).", "phonopy, phonon spectrum and thermal properties from given force constants (11 atoms): 5 s on 4 vCPUs (AMD EPYC).", "phonopy, phonon density of states from given force constants (11 atoms): 3 s on 4 vCPUs (AMD EPYC).", "phonopy, phonon dispersion from given force constants (11 atoms): 2 s on 4 vCPUs (AMD EPYC).", "Together these used 2.3 vCPU-hours."]}}